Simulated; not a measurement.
{"formula": "La2(SeO3)3", "space_group": "Pnma", "property": "point defect", "of": {"defect": "O vacancy", "site": ["O", "8d", 0.0745, 0.0403, 0.8508]}, "method": {"name": "r²SCAN supercell at one k-point, searched from several starting structures in PBEsol, corrected for its size, and set against HSE06's band edges", "program": "VASP 6.6.1, with our DFT code for the band edges and the permittivity, and pydefect 0.10.1 for the correction", "known_error": "Seven anion vacancies' levels were 0.6 eV from measured ones on average; formation energies were 0.5 eV off for Schottky and Frenkel pairs, nearly all in halides, and a like calculation of neutral oxygen vacancies was 0.8 eV off."}, "notes": ["Charges from +2 to 0 were calculated, in a supercell of 112 atoms whose images lie 11.1 Å apart. There, at one mean-value k-point, away from Γ, VASP relaxed eight defect structures with PBEsol, and then, with r²SCAN, the best at each charge that the defect held. A relaxation stops, often at its first step in the second functional, once it is predicted to gain under 4 meV more in the first or 8 meV in the second, and that gain is counted. One that runs out of steps may have up to 50 meV left. The size correction (after Kumagai and Oba) uses a static permittivity of 11.0 to 12.3 by axis. Of three sites it is on the one that is lowest at a charge of +2, by 0.19 and 0.28 eV in PBEsol. Its other charges were started only there, and on another site its levels may differ. Of the five sites that O has, only three were calculated.", "The remaining notes are on the crystal's structure and ground state.", "The gap in r²SCAN is typically 20 to 30% too narrow, by our tests."], "caution": "Some of these results are doubtful; see the notes after them.", "structure": {"cell": {"a": 8.476, "b": 14.327, "c": 7.1}, "sites": [["La", "8d", 0.1987, 0.0639, 0.1813], ["Se", "4c", 0.4572, 0.25, 0.408], ["Se", "8d", 0.0478, 0.1245, 0.68], ["O", "4c", 0.1565, 0.25, 0.0682], ["O", "8d", 0.0572, 0.6557, 0.7618], ["O", "8d", 0.0745, 0.0403, 0.8508], ["O", "8d", 0.1149, 0.575, 0.413], ["O", "8d", 0.2004, 0.0974, 0.534]], "relaxed_in": "r²SCAN", "starting_structure": "a measured one from the Crystallography Open Database"}, "values": {"host_band_gap_eV": 5.05, "stable_charges": [2, 1, 0], "further_charges_may_be_stable": true, "transition_levels": [{"charges": "+2/+1", "above_valence_band_eV": 1.39, "below_conduction_band_eV": 3.67}, {"charges": "+1/0", "above_valence_band_eV": 2.19, "below_conduction_band_eV": 2.86}], "formation_energy_with_fermi_level_at_valence_band_top_eV": {"+2": -2.82, "+1": -1.43, "0": 0.76}, "formation_energy_with_fermi_level_in_mid_gap_eV": 0.76, "growth_for_these_energies": {"favours_the_defect": "most", "chemical_potentials_from_elements_at_0_K_eV": {"O": -1.63}, "in_equilibrium_with": ["elemental Se", "solid La₄O₄Se₃ from the Materials Project"]}, "opposite_growth": {"chemical_potentials_from_elements_at_0_K_eV": {"O": -1.1}, "in_equilibrium_with": ["O₂ gas at 1000 K and 1 bar"], "adds_to_formation_energy_eV": 0.53}, "unpaired_electrons": {"+2": 0, "+1": 1, "0": 0}, "capture_of_a_carrier": {"charge_before": 1, "captures": "electron", "zero_phonon_line_eV": 2.86, "relaxation_energy_eV": 1.05, "mean_phonon_energy_meV": 63, "huang_rhys_factor": 16.8, "classical_barrier_to_nonradiative_capture_eV": 0.78, "emission_peak_if_radiative_eV": 1.81, "emission_width_at_300_K_eV": 0.66}}, "ground_state": {"method": "r²SCAN", "program": "our DFT code", "energy_above_hull_meV_per_atom": 0, "magnetic_order": "none"}, "notes_on_the_results": {"notes": ["Aligned by the mean electrostatic potential, HSE06's valence-band top lies 0.59 eV below r²SCAN's, and its conduction-band bottom 0.42 eV above r²SCAN's, whose gap is 4.04 eV with the supercell's settings. Unless it is said below, a deep level stays put while those edges move, so its depth changes by that edge's shift.", "At a charge of +2, one O atom nearby moves 2.4 Å, into the empty site (so that the vacancy is then on that atom's site), and then has 1 Se at 1.69 Å. At a charge of +1, with one unpaired electron and 73% of the atoms' spin on one Se and one O, one O atom nearby moves 2.3 Å, into the empty site (so that the vacancy is then on that atom's site), and then has 1 Se at 1.71 Å. At a charge of 0, one O atom nearby moves 2.4 Å, into the empty site (so that the vacancy is then on that atom's site), and then has 1 Se at 1.80 Å and 3 La at 2.57 to 2.68 Å.", "At a charge of +1 the defect can capture an electron from the conduction-band bottom, which frees 2.86 eV. The atoms then move, by 4.3 amu^½ Å in mass-weighted distance, and give 1.05 eV to phonons, so the emission peaks at 1.81 eV. Of that relaxation, 0.29 eV is the correction for the cell's size, mostly for the ions' polarisation beyond it. The motion and its forces are only those within the cell. By the forces that set off that motion, the phonons' mean energy is 63 meV, and so the Huang–Rhys factor is 17. That makes the band 0.60 eV wide at half its height in the cold, and 0.66 eV at 300 K. The two states' parabolas cross 0.78 eV up, which is the classical barrier to capture without light. Any error in HSE06's gap passes into these energies. Stiff modes rule the phonons' mean energy, so the Huang–Rhys factor is a lower bound. The electron is taken from its band's edge, though by this method it first traps itself in this crystal, by 1.40 eV, which would lower the zero-phonon line by as much. In our tests in GaN, this method's emission peaks were 0.15 to 0.9 eV too low.", "Much of the conduction-band bottom lies on La, whose 4f levels r²SCAN misplaces, so the defect's levels are less sure than usual. No run was made at a negative charge, since the search stops where PBEsol shows no level of the defect's own for more electrons, so such a state isn't ruled out.", "O₂ is taken as no richer than at 1000 K and 1 bar, and all else is at 0 K. With the Fermi level less than 1.43 eV above the valence-band top its energy is below zero, so it would form until it had pushed the Fermi level back.", "At a charge of +2, +1 and 0 the vacancy has moved from the site that is named to a neighbouring one, which may be of another kind. Only the nearest neighbours are listed, so longer bonds may be left out. HSE06 often makes so wide a gap too narrow, by a few tenths of an eV or, in the widest, by over 2 eV, so levels may lie further from one edge or both than is given, and one just inside the true gap may be missed. The edges' error also passes into the formation energies of charged states, and of those with a shallow or localised carrier.", "The remaining notes are on the crystal's structure and ground state.", "Learned potentials relaxed some other structures of this formula and put them higher, and DFT didn't calculate them, so one may still be lower."]}, "run_times": {"this_property": ["Our DFT code, r²SCAN single point (56 atoms, 12 k-points): 23 s on 4 vCPUs (AMD EPYC).", "Our DFT code, HSE06 single point with band energies (56 atoms, 8 k-points, bands at 1 k-point): 6.2 min on 32 vCPUs (AMD EPYC).", "Our DFT code, r²SCAN single point with band energies (56 atoms, 24 k-points, bands at 4 k-points): 18 s on 16 vCPUs (AMD EPYC).", "Our DFT code, r²SCAN DFPT Γ-point phonons, permittivity and Born charges with their ground state (56 atoms, 12 k-points, further k-points of its own for the field's response): 3.9 min on 16 vCPUs (AMD EPYC).", "pydefect, finite-size charge corrections, 9 runs: 2 to 3 s each on 4 vCPUs, summing to 20 s.", "Its runs, timed or not, include those on the perfect crystal, and any on an element, but not those behind its hull of competing phases."]}}